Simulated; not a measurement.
{"material": "amorphous SiO₂/largely crystalline HfO₂ with an oxide layer of 75% Mg and 25% Zr", "family": "dipole layers between amorphous silica and largely crystalline hafnia", "design": {"dopant": "Zr", "codopant": "Mg", "share": 75}, "added_cations_1e14_per_cm2": {"Mg": 5.44, "Zr": 1.81}, "method": "Learned potentials made this structure. NEP89 quenched the two films, and PET-MAD relaxed them, and then, with every mass set to 25 u, melted the middle of the stack at 5000 K, held it at 3200 K for 4.5 ps, cooled it to 1400 K in 9 ps and then to 100 K, and relaxed it. r²SCAN at 500 eV (PAW, Γ point, dipole correction) then relaxed it for up to 12 steps, towards 0.12 eV/Å. Atoms tagged 0 stayed where the potentials put them, and those tagged 2 moved as one body. The undoped stacks' and crystalline oxides' values were calculated beforehand in the DFT code, with the same PAW files. A threshold shift is the vacuum step of a blank, which is the same stack with a layer of HfO₂, less this stack's.", "check_against_measurements": "This method missed its check: for six elements, differences between mean shifts were 0.32 V off, where 0.25 was allowed and predicting no change gives 0.44. That supports a large change's direction, and not its size. The other quantities are unchecked. No measured shift was compared for Zr.", "limits": "There is no silicon channel, gate metal or fixed charge, and the layer was put at the interface by hand. The potentials have no explicit long-range electrostatics. PET-MAD's energies favour large dipoles more than r²SCAN's do, so it probably exaggerates differences between layers. The slab's free faces can set its gap. The melt's height is fixed by an assumed volume for each oxide, which the added thickness mostly repeats.", "note": "This is one small glass. Its step scatters from glass to glass by 0.6 to 1.2 V, depending on the layer, so only the mean of many is a prediction. A state's shares are as the DFT code divides it among the atoms, and another division would give other shares.", "zero_of_the_shifts": "The blank only adds HfO₂ to HfO₂, which should shift nothing, yet its vacuum step lies 0.26 ± 0.05 V from that of the stack with no layer, for an unknown cause. So the zero of these shifts is unsure by about that much, and those from the blank were mostly more negative than the measured ones. This layer's mean shift is negative from the blank and positive from the stack with no layer, so the calculation doesn't show which way it moves a threshold.", "threshold_shift_of_all_cells_V": {"mean": -0.155, "standard_error": 0.074, "cells": 128, "mean_from_the_stack_with_no_layer": 0.11}, "r2SCAN": {"vacuum_step_hafnia_less_silica_eV": -2.601, "slab_gap_eV": 3.286, "highest_filled_state_shares": {"Si": 0.04, "O": 0.94, "Hf": 0.0, "Mg": 0.02, "Zr": 0.0}, "lowest_empty_state_shares": {"Si": 0.0, "O": 0.43, "Hf": 0.56, "Mg": 0.01, "Zr": 0.01}, "threshold_shift_V": 1.057, "largest_force_left_eV_per_angstrom": 0.113, "dopants": {"Mg": {"effective_coordination_number": 4.44, "oxygen_bond_angstrom": 2.041, "share_of_its_oxygens_on_Si": 0.38, "share_of_its_oxygens_on_Hf": 0.57}, "Zr": {"effective_coordination_number": 5.5, "oxygen_bond_angstrom": 2.115, "share_of_its_oxygens_on_Si": 0.62, "share_of_its_oxygens_on_Hf": 0.62}}, "Si_O_Si_bridges": 40, "oxygens_on_one_Si": 16, "O_O_bonds": 0}, "structure_from_the_learned_potentials": {"cell_angstrom": [10.5, 10.5, 28.0], "elements": "Si O Si Si Si O O O O Si O O Si O O O O O Si O O Si O O Si Si O Si O Si O O O O Si O O Si O Si O O O Si Si O Si Si Si O Si O O O Si O O O O O O O O Si O O O O O Si O O Hf O Hf O O O O O O Hf O O O Hf Hf O Hf O O Hf Hf Hf O O Hf O Hf O O Hf Hf Hf O Hf O O O Hf O O Hf Hf Hf O O O O O O Hf O O Hf O O O O O O O O O O Hf O O Hf Hf O O O O O Mg Mg Mg Zr Zr O Mg O O O Mg O O Mg O O O", "tags": "000010011100010000011100110110011101101110000110110000111001101111001000221212122212212122222111211121122122221122122121122111222221111112111111111111111111111111", "positions_angstrom": [[8.664, 9.329, 6.253], [10.185, 8.838, 6.192], [7.684, 6.596, 6.106], [7.259, 2.282, 8.532], [0.618, 6.183, 11.189], [2.057, 10.131, 6.174], [5.978, 1.662, 7.738], [1.662, 0.877, 12.821], [9.911, 4.832, 14.686], [2.778, 2.37, 9.079], [9.453, 3.037, 5.259], [3.985, 9.291, 7.649], [4.941, 5.082, 6.279], [10.044, 10.138, 9.954], [10.035, 4.465, 7.508], [1.264, 8.725, 8.238], [8.048, 9.364, 7.773], [1.68, 3.224, 8.306], [7.469, 8.053, 8.573], [4.073, 0.309, 14.422], [3.418, 7.618, 9.774], [4.776, 1.493, 13.572], [6.226, 5.941, 5.763], [8.746, 0.332, 5.643], [5.218, 4.392, 9.28], [3.325, 8.771, 10.981], [8.416, 2.32, 7.417], [8.942, 0.549, 10.788], [4.137, 3.158, 9.308], [5.539, 1.998, 6.193], [4.389, 0.881, 5.922], [4.322, 8.291, 15.331], [0.419, 7.642, 10.524], [7.973, 1.405, 9.769], [3.386, 0.126, 6.964], [2.079, 1.936, 10.455], [0.652, 5.066, 9.988], [2.026, 5.938, 6.127], [8.028, 10.23, 11.851], [9.589, 6.171, 13.829], [6.713, 3.688, 9.123], [6.88, 1.986, 5.27], [7.811, 8.13, 5.505], [4.512, 8.522, 8.951], [0.859, 4.606, 8.422], [9.781, 1.455, 11.908], [2.52, 1.982, 11.985], [1.22, 8.806, 6.616], [0.126, 1.094, 13.268], [5.0, 5.169, 10.642], [9.922, 4.499, 5.88], [8.8, 5.603, 5.484], [1.813, 5.718, 7.728], [5.887, 7.891, 8.432], [3.524, 9.721, 15.453], [0.181, 2.326, 14.292], [1.966, 6.13, 12.187], [4.932, 5.23, 7.883], [3.539, 5.602, 5.661], [0.574, 0.194, 16.773], [4.067, 1.534, 12.122], [0.9, 5.006, 5.363], [4.788, 9.416, 10.398], [0.746, 9.05, 9.766], [7.783, 8.113, 10.108], [0.227, 7.353, 14.251], [4.967, 3.49, 5.969], [1.839, 7.519, 5.874], [2.039, 9.652, 10.582], [8.409, 1.913, 5.846], [7.998, 6.759, 7.721], [3.024, 1.074, 8.207], [6.226, 5.255, 21.215], [7.338, 3.505, 20.924], [4.545, 10.459, 18.571], [10.06, 0.002, 20.727], [9.978, 10.247, 14.046], [7.669, 1.756, 22.738], [3.176, 3.36, 16.933], [4.86, 1.752, 22.69], [10.058, 3.498, 20.723], [3.562, 0.002, 22.313], [8.095, 1.365, 15.414], [2.09, 0.001, 20.921], [7.34, 0.007, 20.925], [0.105, 8.955, 15.561], [0.975, 1.752, 21.204], [5.92, 5.162, 19.009], [0.976, 8.752, 21.206], [2.418, 8.753, 22.736], [2.417, 1.755, 22.73], [8.814, 3.502, 22.311], [0.976, 5.251, 21.205], [1.907, 1.732, 17.339], [8.382, 3.453, 17.403], [6.325, 8.754, 13.267], [6.227, 8.756, 21.213], [8.102, 6.703, 14.067], [10.278, 7.044, 18.533], [5.727, 3.444, 16.955], [4.81, 0.005, 20.73], [4.805, 7.146, 18.567], [1.778, 5.118, 17.051], [8.814, 0.004, 22.313], [7.671, 5.253, 22.741], [4.454, 4.468, 15.425], [10.112, 1.753, 22.683], [4.861, 5.254, 22.689], [2.089, 7.002, 20.923], [6.224, 1.755, 21.214], [2.363, 5.199, 15.087], [0.637, 3.368, 16.935], [3.563, 7.001, 22.315], [3.56, 3.502, 22.314], [10.122, 10.409, 18.58], [10.057, 7.001, 20.723], [4.86, 8.752, 22.686], [0.675, 8.783, 19.166], [2.417, 5.252, 22.735], [0.608, 1.696, 18.974], [5.894, 1.815, 19.045], [8.816, 7.002, 22.314], [7.67, 8.758, 22.74], [4.539, 2.938, 14.297], [4.612, 3.309, 18.606], [3.661, 5.699, 17.647], [4.809, 7.002, 20.73], [10.112, 5.25, 22.68], [4.809, 3.502, 20.731], [2.089, 3.504, 20.918], [10.112, 8.747, 22.682], [7.6, 8.965, 15.441], [8.256, 0.316, 18.239], [3.633, 8.673, 18.562], [0.904, 6.936, 16.863], [7.138, 5.063, 17.335], [0.789, 5.246, 18.962], [7.338, 7.006, 20.93], [7.315, 9.149, 17.442], [6.331, 7.432, 14.713], [2.048, 9.05, 15.034], [6.282, 7.287, 17.106], [9.43, 8.672, 17.323], [5.892, 10.5, 17.07], [6.14, 8.823, 19.132], [7.134, 1.745, 17.186], [6.648, 8.932, 11.369], [1.075, 4.043, 13.883], [2.69, 7.178, 13.954], [7.673, 10.477, 13.972], [8.623, 6.09, 18.169], [9.386, 2.975, 15.616], [6.312, 1.237, 13.368], [3.358, 8.379, 12.518], [2.39, 3.498, 12.543], [3.701, 4.989, 12.011], [4.383, 6.002, 13.83], [9.924, 5.832, 12.248], [9.981, 3.566, 18.656], [3.316, 1.666, 18.824], [6.264, 5.386, 15.5], [3.245, 0.128, 16.8]]}, "structure_after_r2SCAN": {"cell_angstrom": [10.5, 10.5, 28.0], "elements": "Si O Si Si Si O O O O Si O O Si O O O O O Si O O Si O O Si Si O Si O Si O O O O Si O O Si O Si O O O Si Si O Si Si Si O Si O O O Si O O O O O O O O Si O O O O O Si O O Hf O Hf O O O O O O Hf O O O Hf Hf O Hf O O Hf Hf Hf O O Hf O Hf O O Hf Hf Hf O Hf O O O Hf O O Hf Hf Hf O O O O O O Hf O O Hf O O O O O O O O O O Hf O O Hf Hf O O O O O Mg Mg Mg Zr Zr O Mg O O O Mg O O Mg O O O", "tags": "000010011100010000011100110110011101101110000110110000111001101111001000221212122212212122222111211121122122221122122121122111222221111112111111111111111111111111", "positions_angstrom": [[8.664, 9.329, 6.253], [10.185, 8.838, 6.192], [7.684, 6.596, 6.106], [7.259, 2.282, 8.532], [0.616, 6.234, 11.122], [2.057, 10.131, 6.174], [5.978, 1.662, 7.738], [1.69, 1.006, 12.827], [9.871, 5.035, 14.691], [2.782, 2.376, 9.068], [9.453, 3.037, 5.259], [3.985, 9.291, 7.649], [4.941, 5.082, 6.279], [10.044, 10.183, 9.856], [10.035, 4.465, 7.508], [1.264, 8.725, 8.238], [8.048, 9.364, 7.773], [1.68, 3.224, 8.306], [7.469, 8.053, 8.573], [4.213, 0.389, 14.233], [3.417, 7.648, 9.798], [4.848, 1.609, 13.373], [6.226, 5.941, 5.763], [8.746, 0.332, 5.643], [5.232, 4.397, 9.266], [3.322, 8.857, 10.946], [8.416, 2.32, 7.417], [8.976, 0.583, 10.712], [4.131, 3.174, 9.335], [5.539, 1.998, 6.193], [4.389, 0.881, 5.922], [4.28, 8.401, 15.223], [0.326, 7.684, 10.489], [7.945, 1.404, 9.753], [3.386, 0.126, 6.964], [2.026, 1.942, 10.416], [0.651, 5.085, 9.972], [2.026, 5.938, 6.127], [8.111, 10.239, 11.789], [9.56, 6.309, 13.735], [6.722, 3.692, 9.117], [6.88, 1.986, 5.27], [7.811, 8.13, 5.505], [4.512, 8.522, 8.951], [0.859, 4.606, 8.422], [9.817, 1.538, 11.771], [2.516, 2.085, 11.919], [1.22, 8.806, 6.616], [0.124, 1.235, 13.156], [5.033, 5.224, 10.598], [9.922, 4.499, 5.88], [8.8, 5.603, 5.484], [1.813, 5.718, 7.728], [5.887, 7.891, 8.432], [3.534, 9.859, 15.241], [0.111, 2.525, 14.105], [1.979, 6.258, 12.083], [4.932, 5.23, 7.883], [3.539, 5.602, 5.661], [0.568, 0.356, 16.553], [4.064, 1.636, 11.97], [0.9, 5.006, 5.363], [4.772, 9.49, 10.34], [0.723, 9.074, 9.734], [7.797, 8.108, 10.102], [0.201, 7.508, 14.067], [4.967, 3.49, 5.969], [1.839, 7.519, 5.874], [1.993, 9.676, 10.578], [8.409, 1.913, 5.846], [7.998, 6.759, 7.721], [3.024, 1.074, 8.207], [6.174, 5.422, 20.961], [7.286, 3.672, 20.67], [4.511, 10.628, 18.322], [10.007, 0.17, 20.473], [9.966, 10.402, 13.926], [7.616, 1.923, 22.484], [3.148, 3.52, 16.694], [4.807, 1.92, 22.436], [10.006, 3.665, 20.469], [3.51, 0.169, 22.059], [8.061, 1.508, 15.25], [2.037, 0.169, 20.667], [7.287, 0.174, 20.671], [0.122, 9.096, 15.387], [0.922, 1.919, 20.95], [5.894, 5.33, 18.777], [0.924, 8.919, 20.952], [2.365, 8.92, 22.482], [2.365, 1.922, 22.476], [8.762, 3.669, 22.057], [0.924, 5.418, 20.951], [1.88, 1.892, 17.104], [8.353, 3.605, 17.216], [6.247, 8.91, 13.135], [6.175, 8.924, 20.959], [8.079, 6.875, 13.857], [10.265, 7.209, 18.285], [5.704, 3.596, 16.743], [4.758, 0.172, 20.476], [4.766, 7.305, 18.3], [1.737, 5.26, 16.798], [8.761, 0.172, 22.059], [7.618, 5.42, 22.487], [4.451, 4.588, 15.209], [10.059, 1.92, 22.429], [4.808, 5.421, 22.435], [2.036, 7.169, 20.669], [6.171, 1.923, 20.96], [2.314, 5.329, 14.862], [0.614, 3.513, 16.727], [3.51, 7.168, 22.061], [3.508, 3.669, 22.06], [10.094, 10.578, 18.338], [10.004, 7.168, 20.469], [4.808, 8.919, 22.432], [0.65, 8.952, 18.924], [2.365, 5.419, 22.481], [0.585, 1.858, 18.747], [5.855, 1.977, 18.808], [8.764, 7.17, 22.06], [7.618, 8.926, 22.486], [4.594, 3.039, 14.116], [4.569, 3.481, 18.362], [3.632, 5.832, 17.416], [4.757, 7.17, 20.476], [10.06, 5.418, 22.426], [4.757, 3.67, 20.477], [2.037, 3.671, 20.664], [10.06, 8.915, 22.428], [7.563, 9.088, 15.26], [8.225, 0.472, 18.032], [3.606, 8.838, 18.308], [0.916, 7.126, 16.63], [7.124, 5.222, 17.112], [0.757, 5.409, 18.719], [7.286, 7.173, 20.676], [7.289, 9.313, 17.222], [6.282, 7.547, 14.523], [2.042, 9.226, 14.822], [6.263, 7.423, 16.877], [9.408, 8.842, 17.118], [5.868, 10.656, 16.841], [6.1, 8.975, 18.889], [7.099, 1.907, 16.998], [6.654, 9.028, 11.269], [0.963, 4.244, 13.635], [2.65, 7.3, 13.846], [7.664, 10.602, 13.823], [8.604, 6.287, 17.903], [9.325, 3.144, 15.429], [6.379, 1.389, 13.096], [3.394, 8.508, 12.484], [2.38, 3.613, 12.431], [3.69, 5.113, 11.9], [4.378, 6.142, 13.701], [9.997, 5.769, 12.229], [9.963, 3.716, 18.42], [3.285, 1.833, 18.588], [6.277, 5.494, 15.28], [3.235, 0.304, 16.557]]}, "run_times": ["melt and quench of 2 cells with the learned potential PET-MAD, 64 runs (162 atoms): 2,016 to 4,498 s each on 4 vCPUs (AMD EPYC, Intel Xeon).", "r²SCAN relaxation, 128 runs (162 atoms): 100 to 1,011 s each on 16 vCPUs (AMD EPYC, Intel Xeon).", "HSE06 single point, 4 runs (162 atoms): 415 to 846 s each on 16 vCPUs (AMD EPYC, Intel Xeon)."]}